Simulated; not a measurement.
{"formula": "La2YAgS5", "space_group": "Cmc2_1", "property": "phonon spectrum", "method": {"name": "harmonic phonons by finite displacements in r²SCAN", "program": "The DFT code for the forces and phonopy 4.13 for the interpolation, with our own scripts for the force constants and sums", "known_error": "In our tests of r²SCAN on insulators without moments, the highest optical frequency at Γ, without any longitudinal shift, was typically 1.3% from the measured one (91 crystals) and the entropy at 298 K 1.2% (62), with nine in ten within about 6 and 4%, but one soft polar mode was 30% too low."}, "notes": ["The force constants are from frozen waves at 6 distinct wavevectors, on a superlattice that is at least 8 Å across.", "The LO–TO splitting is from Born charges and ε∞ found by perturbation theory with r²SCAN.", "The optical frequencies at Γ are without the shift of the longitudinal modes.", "On a superlattice under 10 Å across the displacements may be off by 5% or more, since it has few of the long waves on which they rest.", "The sums over the modes are given whether or not the crystal survives to each temperature, and leave out anharmonicity and thermal expansion.", "An instability between the calculated wavevectors could be missed, as could a weak one to a uniform strain.", "The Debye temperature is that of a Debye spectrum with the same mean frequency, and can lie far from the usual one, which rests on the sound waves.", "The dispersion's lines are in the reciprocal axes of the conventional cell, and run from Γ up to the wave that doubles the primitive cell. A point with * is interpolated, which is least sure for the lowest branches, and can make a real mode imaginary. At ζ = 0 the longitudinal modes have their shift for that direction. On a superlattice under 10 Å across, a low mode with * can be off by half or more, as one was in our test of HfVGe.", "Wavevectors q are in the reciprocal axes of the conventional cell. After ≡ comes the shortest equivalent one.", "The remaining notes are on the crystal's structure and ground state.", "r²SCAN puts Cu's and Ag's filled d levels too high, so such a compound's gap is typically 0.6 to 1.1 eV too narrow, and can close."], "structure": {"cell": {"a": 4.048, "b": 16.773, "c": 12.232}, "sites": [["Ag", "4a", 0, 0.027, 0], ["La", "4a", 0, 0.3743, 0.1668], ["La", "4a", 0, 0.3886, 0.7862], ["Y", "4a", 0, 0.3056, 0.4659], ["S", "4a", 0, 0.0008, 0.6954], ["S", "4a", 0, 0.1433, 0.4704], ["S", "4a", 0, 0.1944, 0.1215], ["S", "4a", 0, 0.2113, 0.8109], ["S", "4a", 0, 0.4528, 0.3911]], "relaxed_in": "r²SCAN", "starting_structure": "a calculated one from the Alexandria database"}, "values": {"has_imaginary_modes": false, "highest_frequency_cm-1": 339, "optical_frequencies_at_gamma_cm-1": [13, 27, 36, 41, 60, 65, 70, 77, 77, 78, 83, 83, 94, 96, 108, 112, 122, 134, 136, 145, 146, 146, 150, 163, 175, 175, 186, 186, 191, 196, 204, 206, 208, 214, 220, 222, 226, 236, 242, 249, 256, 259, 276, 282, 286, 292, 294, 296, 299, 315, 322], "highest_longitudinal_frequency_at_gamma_cm-1": 339, "frequencies_at_zone_boundary_cm-1": {"q = (1, 0, 0) ≡ (0, 1, 0)": [12, 30, 32, 34, 45, 50, 50, 51, 66, 71, 78, 79, 83, 84, 88, 92, 96, 98, 111, 115, 130, 130, 141, 143, 145, 146, 163, 166, 190, 190, 191, 193, 198, 201, 209, 214, 220, 225, 226, 232, 240, 245, 256, 258, 267, 282, 289, 293, 294, 296, 298, 308, 323, 332], "q = (0, 0, 1/2)": [13, 13, 25, 25, 42, 42, 53, 53, 65, 65, 78, 78, 83, 83, 87, 87, 92, 92, 111, 111, 144, 144, 146, 146, 155, 155, 173, 173, 181, 181, 188, 188, 201, 201, 211, 211, 223, 223, 228, 228, 241, 241, 256, 256, 274, 274, 289, 289, 295, 295, 296, 296, 321, 321], "q = (1, 0, 1/2) ≡ (0, 1, 1/2)": [22, 22, 33, 33, 59, 59, 61, 61, 65, 65, 67, 67, 87, 87, 89, 89, 96, 96, 115, 115, 126, 126, 139, 139, 146, 146, 165, 165, 192, 192, 194, 194, 197, 197, 211, 211, 223, 223, 229, 229, 242, 242, 260, 260, 276, 276, 287, 287, 295, 295, 302, 302, 327, 327], "q = (1/2, 1/2, 0)": [30, 32, 61, 63, 64, 67, 78, 81, 81, 83, 88, 88, 95, 97, 113, 116, 121, 126, 130, 138, 139, 144, 153, 159, 160, 162, 169, 173, 187, 187, 197, 198, 203, 210, 210, 213, 223, 229, 234, 236, 240, 244, 249, 251, 260, 262, 278, 283, 288, 288, 302, 307, 323, 331], "q = (1/2, 1/2, 1/2)": [31, 31, 63, 63, 72, 72, 74, 74, 81, 81, 88, 88, 97, 97, 115, 115, 120, 120, 132, 132, 148, 148, 155, 155, 161, 161, 171, 171, 186, 186, 201, 201, 206, 206, 211, 211, 223, 223, 235, 235, 243, 243, 250, 250, 263, 263, 280, 280, 287, 287, 305, 305, 327, 327]}, "dispersion_cm-1": {"(ζ, 0, 0)": {"ζ = 0": [0, 0, 0, 13, 27, 36, 42, 60, 65, 70, 77, 78, 78, 83, 83, 94, 96, 108, 112, 122, 134, 136, 146, 146, 150, 158, 163, 175, 175, 186, 186, 191, 204, 206, 208, 214, 220, 222, 225, 236, 242, 249, 256, 259, 276, 282, 286, 286, 292, 294, 297, 299, 315, 322], "ζ = 1/2*": [30, 32, 61, 63, 64, 68, 77, 81, 82, 82, 88, 88, 95, 98, 114, 117, 119, 125, 133, 137, 139, 144, 152, 160, 162, 162, 169, 172, 186, 189, 197, 197, 202, 208, 213, 215, 220, 230, 233, 234, 243, 243, 248, 253, 260, 263, 275, 284, 286, 288, 303, 307, 323, 331], "ζ = 1": [12, 30, 32, 34, 45, 50, 50, 51, 66, 71, 78, 79, 83, 84, 88, 92, 96, 98, 111, 115, 130, 130, 141, 143, 145, 146, 163, 166, 190, 190, 191, 193, 198, 201, 209, 214, 220, 225, 226, 232, 240, 245, 256, 258, 267, 282, 289, 293, 294, 296, 298, 308, 323, 332]}, "(0, ζ, 0)": {"ζ = 0": [0, 0, 0, 13, 27, 36, 41, 60, 65, 70, 77, 77, 78, 83, 83, 94, 97, 109, 112, 122, 136, 138, 145, 146, 148, 150, 163, 175, 186, 186, 189, 191, 196, 204, 206, 214, 220, 222, 226, 236, 238, 248, 249, 256, 275, 282, 284, 292, 294, 296, 299, 299, 315, 339], "ζ = 1/2*": [8, 22, 25, 29, 35, 42, 55, 63, 64, 66, 67, 79, 79, 82, 86, 90, 97, 100, 117, 121, 132, 136, 141, 145, 146, 147, 164, 167, 187, 189, 192, 194, 195, 204, 207, 215, 220, 225, 225, 231, 241, 247, 252, 258, 269, 284, 288, 291, 294, 296, 297, 304, 319, 336], "ζ = 1": [12, 30, 32, 34, 45, 50, 50, 51, 66, 71, 78, 79, 83, 84, 88, 92, 96, 98, 111, 115, 130, 130, 141, 143, 145, 146, 163, 166, 190, 190, 191, 193, 198, 201, 209, 214, 220, 225, 226, 232, 240, 245, 256, 258, 267, 282, 289, 293, 294, 296, 298, 308, 323, 332]}, "(0, 0, ζ)": {"ζ = 0": [0, 0, 0, 13, 27, 36, 41, 60, 65, 70, 77, 77, 80, 83, 83, 95, 96, 108, 112, 122, 134, 145, 146, 146, 147, 154, 174, 175, 179, 186, 186, 191, 196, 206, 208, 214, 220, 222, 226, 228, 239, 242, 255, 259, 272, 276, 286, 291, 292, 294, 296, 302, 319, 322], "ζ = 1/4*": [10, 13, 16, 26, 35, 37, 44, 54, 61, 75, 77, 77, 83, 83, 84, 90, 96, 100, 109, 117, 140, 145, 146, 147, 150, 155, 173, 175, 180, 184, 186, 190, 197, 204, 208, 213, 221, 225, 225, 229, 239, 242, 255, 258, 273, 275, 287, 291, 293, 294, 296, 300, 320, 322], "ζ = 1/2": [13, 13, 25, 25, 42, 42, 53, 53, 65, 65, 78, 78, 83, 83, 87, 87, 92, 92, 111, 111, 144, 144, 146, 146, 155, 155, 173, 173, 181, 181, 188, 188, 201, 201, 211, 211, 223, 223, 228, 228, 241, 241, 256, 256, 274, 274, 289, 289, 295, 295, 296, 296, 321, 321]}}, "density_of_states": {"bin_width_cm-1": 20, "percent_of_modes": [0, 5, 4, 8, 11, 6, 6, 7, 6, 6, 8, 7, 7, 5, 7, 5, 2]}, "mean_frequency_cm-1": 171, "mean_frequency_by_element_cm-1": {"Ag": 77, "La": 102, "Y": 147, "S": 222}, "debye_temperature_of_the_mean_frequency_K": 329, "widest_gap_cm-1": 0, "zero_point_energy_meV_per_atom": 31.8, "vibrational_free_energy_meV_per_atom": {"50 K": 31, "100 K": 27, "200 K": 6, "298 K": -25, "600 K": -162, "1000 K": -403}, "vibrational_entropy_J_per_K_mol_atoms": {"50 K": 4.7, "100 K": 12.6, "200 K": 25.6, "298 K": 34.6, "600 K": 51.4, "1000 K": 64.0}, "isochoric_heat_capacity_J_per_K_mol_atoms": {"50 K": 7.6, "100 K": 15.4, "200 K": 21.6, "298 K": 23.3, "600 K": 24.5, "1000 K": 24.8}, "isochoric_specific_heat_at_298_K_J_per_g_K": 0.33, "mean_on_site_force_constant_N_per_m": {"Ag": 71, "La": 99, "Y": 133, "S": 101}, "rms_displacement_along_one_axis_at_298_K_Å": {"Ag": 0.194, "La": 0.092, "Y": 0.087, "S": 0.099}, "rms_displacement_along_one_axis_at_0_K_Å": {"Ag": 0.057, "La": 0.037, "Y": 0.04, "S": 0.053}, "rms_displacement_by_axis_at_298_K_Å": {"Ag": {"a": 0.187, "b": 0.248, "c": 0.131}, "La": {"a": 0.092, "b": 0.089, "c": 0.095}, "Y": {"a": 0.09, "b": 0.086, "c": 0.085}, "S": {"a": 0.109, "b": 0.09, "c": 0.097}}}, "ground_state": {"method": "r²SCAN", "program": "dft", "energy_above_hull_meV_per_atom": 42, "magnetic_order": "none"}, "notes_on_the_results": {"notes": ["The zone's boundary is listed only where a wave doubles the cell. The softest mode there has 60% of its kinetic energy on Ag, 18% on La and 18% on S, and moves the atoms mostly along a. Ag moves furthest.", "The spectrum has no gap wider than 6 cm⁻¹."]}, "run_times": {"this_property": ["r²SCAN single point, 145 runs: from 21 s (18 atoms, 128 k-points) to 2.1 min (36 atoms, 64 k-points) on 16 vCPUs, summing to 2.4 h.", "r²SCAN DFPT permittivity and Born charges with their ground state (18 atoms, 120 k-points, further k-points of its own for the field's response): 3.0 min on 16 vCPUs (Intel Xeon).", "phonopy, phonon spectrum and thermal properties from given force constants (18 atoms): 4 s on 4 vCPUs (AMD EPYC).", "phonopy, phonon density of states from given force constants (18 atoms): 2 s on 4 vCPUs (AMD EPYC).", "phonopy, phonon dispersion from given force constants (18 atoms): 2 s on 4 vCPUs (AMD EPYC).", "Together these used 40 vCPU-hours."]}}